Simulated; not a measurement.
{"formula": "Ga2AlTe3", "space_group": "C2/m", "property": "orbital make-up of the electronic states", "method": {"name": "r²SCAN+rVV10, with Löwdin's projections of the states", "program": "our DFT code", "known_error": "In our tests on 61 crystals, our DFT code and VASP agreed within 0.05 eV on a centre and 1 point on a share nine times in ten, but another choice of orbitals often changes a share by 10 to 60% of itself, and typically moves a centre by 0.1 eV, or by 0.3 for an early metal's d and 0.7 for a metal's p."}, "notes": ["Our DFT code projects the states on free atoms' orbitals, made orthogonal by Löwdin's method, and our own script averages over energy, so counts and shares are approximate.", "A shell's centre is the mean energy of the middle 80% of its filled states, over all its element's atoms, and its marks are the means around their 10% and 90% points. Its count includes its share of the bonds, so a formally empty shell has one too.", "Energies are from the valence-band top, and states are counted down to −17 eV. A shell may have gaps between its marks, so its centre is a mean and needn't be a level. Weight in a distant band can pull a mark far out, and the centre too.", "The shares of the highest filled and the lowest empty state are means over any states that are degenerate with them. Those within 0.3 eV can differ, since a flatter band nearby can outweigh that state.", "The rest of the states lies in shells that aren't named, such as most elements' outer s, or in no orbital, as between the atoms.", "These states are calculated without spin–orbit coupling, which would split Te 5p.", "The remaining notes are on the crystal's structure and ground state.", "The gap in r²SCAN+rVV10 is typically 20 to 30% too narrow, by our tests."], "caution": "The crystal's structure or ground state is in some doubt; see the notes after the results.", "structure": {"cell": {"a": 17.677, "b": 4.084, "c": 10.559, "beta": 104.22}, "sites": [["Ga", "4i", 0.1392, 0, 0.4196], ["Ga", "4i", 0.2412, 0, 0.3027], ["Al", "4i", 0.4349, 0, 0.9146], ["Te", "4i", 0.1576, 0, 0.0552], ["Te", "4i", 0.1597, 0, 0.6764], ["Te", "4i", 0.4568, 0, 0.6706]], "relaxed_in": "r²SCAN+rVV10", "starting_structure": "a calculated one from the Open Quantum Materials Database"}, "values": {"filled_shells": {"Ga 4s": {"electrons_per_atom": 1.2, "centre_eV": -6.62, "lower_mark_eV": -11.3, "upper_mark_eV": -2.8}, "Ga 4p": {"electrons_per_atom": 1.9, "centre_eV": null, "lower_mark_eV": null, "upper_mark_eV": -1.2}, "Al 3p": {"electrons_per_atom": 1.9, "centre_eV": null, "lower_mark_eV": null, "upper_mark_eV": -0.9}, "Te 5s": {"electrons_per_atom": 1.7, "centre_eV": -11.2, "lower_mark_eV": -12.2, "upper_mark_eV": -6.4}, "Te 5p": {"electrons_per_atom": 4.2, "centre_eV": -2.77, "lower_mark_eV": -5.7, "upper_mark_eV": -1.2}}, "shares_within_0.3_eV_of_the_valence_band_top_percent": {"Te 5p": 65, "Ga 4p": 20, "Al 3p": 6, "Ga 4s": 4, "Te 5s": 2, "the rest": 4}, "shares_within_0.3_eV_of_the_conduction_band_bottom_percent": {"Te 5p": 34, "Ga 4s": 30, "Al 3p": 13, "Ga 4p": 8, "Te 5s": 7, "the rest": 8}, "shares_of_the_highest_filled_state_percent": {"Te 5p": 66, "Ga 4p": 22, "Ga 4s": 3, "Al 3p": 3, "Te 5s": 2, "the rest": 4}, "shares_of_the_lowest_empty_state_percent": {"Ga 4s": 36, "Te 5p": 27, "Te 5s": 14, "Al 3p": 9, "Ga 4p": 7, "the rest": 6}}, "ground_state": {"method": "r²SCAN+rVV10", "program": "our DFT code", "energy_above_hull_meV_per_atom": 11, "magnetic_order": "none"}, "notes_on_the_results": {"notes": ["Part of Ga 4p lies far down, among the s bands, which pull its lower mark down to −11.5 eV, and can pull its centre too, which comes out at −4.24 eV, so neither is given as a value.", "Part of Al 3p lies far down, among the s bands, which pull its lower mark down to −11.4 eV, and can pull its centre too, which comes out at −3.73 eV, so neither is given as a value.", "The remaining notes are on the crystal's structure and ground state.", "The crystal lies 11 meV per atom above another structure of this formula, one from OQMD in space group C2/m too but with its atoms arranged differently."]}, "run_times": {"this_property": ["Our DFT code, r²SCAN+rVV10 single point with density of states (12 atoms, 147 k-points, 1,176-point k-mesh for the density of states): 58 s on 16 vCPUs (AMD EPYC)."]}}